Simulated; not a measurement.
{"formula": "Ag2PF6", "space_group": "C2/c", "property": "optical response and colour of a metal", "method": {"name": "r²SCAN", "program": "dft", "known_error": "In our tests on 21 metals, its reflectance near 633 nm missed the measured one by 4 percentage points in the median, but by 19 to 28 in copper, TiN and AuAl₂, and in an earlier test by 38 in VN."}, "notes": ["The spectrum is that of independent particles, without local fields or spin–orbit coupling. The free electrons' damping isn't calculated, but taken as 0.1 eV. The transitions between bands are smeared by 0.1 eV, and their lifetimes, which would smooth peaks and dips, are left out.", "A reflectance is a flat surface's at normal incidence, and the colour is that of its mirror reflection in daylight. They and ε are means over polarisations. The film is free-standing and has that mean ε, and the sunlight is AM1.5G. The sphere is far smaller than the wavelength, and a value for a range is a mean over photon energy. The dip is the lowest clear local minimum from 390 to 750 nm, and its place is only rough.", "The lowest plasmon is taken as the first energy at which ε₁ rises through zero with an ε₂ under 2, or under 5 if that zero is sharp. The strongest peak of energy loss can lie far higher.", "The remaining notes are on the crystal's structure and ground state.", "r²SCAN puts Cu's and Ag's filled d levels too high, so such a compound's gap is typically 1 to 2 eV too narrow, and can close."], "caution": "Some of these results are doubtful; see the notes after them.", "structure": {"cell": {"a": 8.18, "b": 13.749, "c": 4.376, "beta": 99.16}, "sites": [["Ag", "8f", 0.1183, 0.0686, 0.0396], ["P", "4e", 0, 0.6678, 0.25], ["F", "8f", 0.079, 0.2484, 0.9879], ["F", "8f", 0.0839, 0.4148, 0.9888], ["F", "8f", 0.1648, 0.334, 0.5901]], "relaxed_in": "r²SCAN", "starting_structure": "a calculated one from the Alexandria database"}, "values": {"unscreened_plasma_energy_of_free_electrons_eV": 1.95, "least_unscreened_plasma_energy_over_polarisations_eV": 0.06, "polarisation_of_plasmon_and_onset": "in the direction in which the crystal conducts best", "lowest_plasmon_eV": 2.26, "interband_onset_eV": null, "width_of_clear_window_above_plasmon_eV": 3.57, "reflectance_percent": {"450 nm": 7, "550 nm": 21, "633 nm": 34, "650 nm": 35}, "permittivity_at_633_nm": {"ε1": 2.0, "ε2": 0.05}, "dip_in_reflectance": {"wavelength_nm": 440, "reflectance_percent": 7}, "interband_ε2": {"0.5 eV": 0.02, "0.75 eV": 0.0, "1 eV": 0.0, "1.25 eV": 0.0, "1.5 eV": 0.0, "2 eV": 0.0, "3 eV": 0.19, "5 eV": 1.9}, "colour_CIELAB": {"L*": 54, "a*": 17, "b*": 38, "C*": 41}, "sunlight_absorbed_by_an_opaque_piece_percent": 72, "daylight_through_a_10_nm_film_percent": 99, "width_of_hyperbolic_range_eV": 1.91, "absorption_of_a_small_sphere_in_water_um2_per_um3": {"400 to 700 nm": 1.3, "700 to 1350 nm": 22}, "mean_interband_ε2_from_800_to_2500_nm": 0.0}, "ground_state": {"method": "r²SCAN", "program": "dft", "energy_above_hull_meV_per_atom": 38, "magnetic_order": "none"}, "notes_on_the_results": {"notes": ["The DFT code found the electrons' ground state again for the spectrum, with its own PAW datasets, at the structure that an earlier build had relaxed. The spectrum's ε₁ includes, at each photon energy, the part from the empty bands above those that are summed, and from the atoms' cores where their datasets allow that.", "The free electrons' plasma energy is 1.95 eV (3.4 along c, 0.1 along b and 0.1 perpendicular to the bc plane). The plasmon is given for light polarised in the direction in which the crystal conducts best. With the transitions between bands, the lowest plasmon lies at 2.26 eV, where that polarisation's ε₁ rises through zero and ε₂, with the free electrons' part, is 0.10.", "Up to 8 eV, the mean ε₂ of the transitions between bands has local peaks of 5.1 at 4.6 eV and 1.5 at 6.4 eV. For light polarised in the direction in which the crystal conducts best, the ε₂ of the transitions between bands is already over 1 at 0.3 eV, the lowest energy that is looked at, so no onset is given. But it falls under 1 higher up. Counting only energies below 5 eV, it stays there longest from 0.32 eV, and that stretch ends at 5.83 eV. It stays under 1 from the plasmon up to 5.83 eV, which is a clear window of 3.57 eV.", "At 633 nm, by axis, ε is −0.90 + 0.15i along c, 3.4 + 0.00i along b and 3.4 + 0.00i perpendicular to the bc plane. Depending on the polarisation, the reflectance runs from 9 to 85%, a contrast of 76 points.", "Between 0.5 and 5 eV, a small sphere of it in water absorbs with its most prominent peak at 1.48 eV, where its cross-section for each volume is 151 μm² per μm³ and ε is −3.5 + 0.35i for the polarisation that absorbs most. The sphere's plasmon needs ε₁ near −3.5 and a small ε₂.", "From 0.3 eV, the lowest energy that is looked at, to 2.21 eV the crystal is hyperbolic: ε₁ is negative for one polarisation and positive for another, and in both larger in size than ε₂. The loss matters least at 1.31 eV, where ε is −5.2 + 0.50i along c and 3.3 + 0.00i perpendicular to the bc plane. Its upper end is set by the negative ε₁, and just beyond it ε is −0.10 + 0.11i along c.", "r²SCAN puts the filled d bands of Ag too high, so any transitions from them begin too low, in a true metal by some tenths of an eV. Its free electrons move almost only along one direction. Such a metal often opens a gap by a Peierls distortion, which needs a larger cell or less symmetry than the relaxation allows."]}, "run_times": {"this_property": ["r²SCAN single point with independent-particle optics (18 atoms, 160 k-points, 77 empty bands, k·p interpolation between 80 of the k-points): 65 s on 16 vCPUs (Intel Xeon)."]}}